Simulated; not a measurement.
{"formula": "RbCu2TaTe4", "space_group": "Ama2", "property": "band gap under pressure", "method": {"name": "r²SCAN+rVV10, from cells of slightly less and more volume with the shape and atoms relaxed, at 0 K", "program": "dft", "known_error": "In our tests of r²SCAN on nine mostly stiff crystals without moments, the gap's dE/d ln V was on average 1.0 eV from the measured one and its dE/dP 7 meV per GPa, though a soft crystal's error per GPa can be many times that."}, "notes": ["The slopes leave out spin–orbit coupling, which can change them.", "The remaining notes are on the crystal's structure and ground state.", "r²SCAN+rVV10 puts Cu's and Ag's filled d levels too high, so such a compound's gap is typically 0.6 to 1.1 eV too narrow, and can close."], "values": {"gap_slope_with_pressure_meV_per_GPa": -78.5, "gap_slope_with_log_volume_eV": 1.79, "least_direct_gap_slope_with_log_volume_eV": 1.74, "hydrostatic_bulk_modulus_GPa": 22.8}, "structure": {"cell": {"a": 8.153, "b": 20.351, "c": 5.95}, "sites": [["Rb", "4b", 0.25, 0.186, 0], ["Cu", "4a", 0, 0, 0.2538], ["Cu", "4b", 0.25, 0.396, 0.2438], ["Ta", "4b", 0.25, 0.3957, 0.7435], ["Te", "4b", 0.25, 0.2907, 0.491], ["Te", "4b", 0.25, 0.5018, 0.4845], ["Te", "8c", 0.0123, 0.1052, 0.4985]], "relaxed_in": "r²SCAN+rVV10", "starting_structure": "a calculated one from the Materials Project"}, "ground_state": {"method": "r²SCAN+rVV10", "program": "dft", "energy_above_hull_meV_per_atom": 0, "band_gap_eV": 1.35, "band_gap_with_spin_orbit_eV": 1.29, "magnetic_order": "none"}, "notes_on_the_results": {"notes": ["With 2% less and more volume (steps of 0.02 in ln V), and the shape and atoms relaxed, the pressure changes by +0.49 and −0.42 GPa, which is a bulk modulus of 22.8 GPa. Each 1% of volume changes a by 0.33%, b by 0.51% and c by 0.16%.", "The r²SCAN+rVV10 gap changes by −37 meV when squeezed and by +35 meV when stretched, so dE/d ln V is 1.79 eV and dE/dP is −78.5 meV per GPa.", "The least direct gap changes by −38 meV when squeezed and by +32 meV when stretched, so its dE/d ln V is 1.74 eV and its dE/dP is −76.3 meV per GPa."]}, "run_times": {"this_property": ["r²SCAN+rVV10 relaxation in a fixed cell, 6 runs (16 atoms, 80 k-points): from 20 s (3 steps) to 45 s (5 steps) on 16 vCPUs (AMD EPYC), summing to 3.5 min.", "r²SCAN+rVV10 single point with band energies, 3 runs (16 atoms, 24 k-points, bands at 17 k-points): 12 to 13 s each on 16 vCPUs (AMD EPYC), summing to 38 s.", "Together these used 67 vCPU-minutes."]}}